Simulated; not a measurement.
{"material": "amorphous Si₀.₉Al₀.₁O₀.₄₃N₁.₀₁ on GaN", "family": "amorphous insulators on GaN and silicon carbide", "design": {"channel": "GaN", "host": "Si", "guest": "Al", "share": 0.1, "nitrogen": 0.7}, "what": "one periodic stack of amorphous Si₀.₉Al₀.₁O₀.₄₃N₁.₀₁ and GaN(0001), with two interfaces", "formula": "Al6Ga120H18N182O27Si51", "method": "Quenched from the melt with the learned potential PET-MAD, and partly relaxed in r²SCAN with the channel's inner planes held. The barriers use this stack's line-up, HSE06 edges for the channel, and dielectric-dependent PBE0 edges for the vibrating glass. The channel is two mirrored halves, whose backs are capped with hydrogen and face each other across a gap.", "check_against_measurements": {"summary": "Barriers for holes were compared with 18 photoemission values from three groups, mostly of simple oxides on GaN. A change of insulator within one group's values was 0.63 eV off, against 1.03 eV for predicting no change, but among the metal oxides alone it was hardly better than predicting no change. Barriers for electrons failed the same check (1.6 eV off, no better than no change), and oxynitrides, the interface's own dipole and the other properties are unchecked.", "properties": {"barrier for holes": {"bar": "missed, with an error in a change of 0.63 eV, where 0.5 was allowed and predicting no change gives 1.03", "least_change_taken_as_resolved": "0.65 eV"}}, "failed": {"barrier for electrons": "an error in a change of 1.63 eV, against a bar of 0.50 and 1.60 for predicting no change"}}, "known_limit": "Against 12 measured cases on GaN and SiC, ten of this method's conduction edges were within about 0.8 eV, as often high as low. MgO's was about 3 eV too low, and that of an oxide of Al and Ti 1.5 eV too high. So a change in the barrier for electrons between insulators was no better than predicting none.", "caveats": ["By our own rule, a cell is partly crystallised if its cations' strongest Bragg peak is over half a perfect crystal's. Glassy ones have 0.15 to 0.4 of it, and some lie between.", "The hybrid's gaps of these glasses can miss those of real films by about 2 eV either way. Silica's is 9.9 eV against a measured 8.9 (Afanas'ev and Stesmans, 2000), and MgO's barriers on GaN are 2.3 eV for holes and 0.1 for electrons, against a measured 1.2 and 2.8 (Supardan and colleagues, 2019)."], "against_photoemission": "This very pair wasn't compared. In the check's Si₃N₄ on GaN, the barrier for holes is 0.53 eV above one group's measured value. Nitrogen moves the valence edge, and this design may miss by another amount.", "quench_ps": 13.8, "partly_crystallised": false, "strongest_bragg_peak_of_the_cations": 0.207, "barriers_ev": {"electrons": 2.248, "holes": 0.13}, "r2scan_gap_at_one_k_point_ev": 0.723, "largest_force_left_ev_angstrom": 0.078, "structure_from_learned_potential": {"lattice_angstrom": [[9.567, 5.524, 0.0], [-9.567, 5.524, 0.0], [0.0, 0.0, 47.395]], "sites_fractional": [["Ga", 0.9843, 0.4935, 0.5965], ["Ga", 0.1785, 0.838, 0.5933], ["Ga", 0.0004, 0.0016, 0.5901], ["Ga", 0.1621, 0.3331, 0.5905], ["Ga", 0.329, 0.6622, 0.5923], ["Ga", 0.3305, 0.1647, 0.5932], ["Ga", 0.4944, 0.4944, 0.591], ["Ga", 0.6673, 0.8334, 0.5919], ["Ga", 0.5112, 0.0072, 0.591], ["Ga", 0.6587, 0.3355, 0.5914], ["Ga", 0.8335, 0.6685, 0.5846], ["Ga", 0.8384, 0.1704, 0.5921], ["N", 0.1586, 0.6595, 0.5812], ["N", 0.3404, 0.0049, 0.5782], ["N", 0.1655, 0.1666, 0.5774], ["N", 0.3297, 0.5004, 0.5775], ["N", 0.4969, 0.8299, 0.5785], ["N", 0.4933, 0.3303, 0.5773], ["N", 0.6639, 0.6636, 0.5774], ["N", 0.831, 0.9993, 0.578], ["N", 0.673, 0.1749, 0.5784], ["N", 0.8291, 0.4993, 0.5779], ["N", 0.0066, 0.8333, 0.5787], ["N", 0.9982, 0.3391, 0.5785], ["Ga", 0.1649, 0.6646, 0.5385], ["Ga", 0.3346, 0.0016, 0.5373], ["Ga", 0.1676, 0.1673, 0.5369], ["Ga", 0.3326, 0.5003, 0.5368], ["Ga", 0.499, 0.8325, 0.5373], ["Ga", 0.4987, 0.3325, 0.5369], ["Ga", 0.6645, 0.666, 0.5361], ["Ga", 0.8327, 0.0001, 0.537], ["Ga", 0.6676, 0.1677, 0.5372], ["Ga", 0.8334, 0.498, 0.5365], ["Ga", 0.003, 0.8349, 0.5365], ["Ga", 0.9998, 0.3346, 0.5375], ["N", 0.0, 0.5, 0.5237], ["N", 0.1667, 0.8333, 0.5237], ["N", 0.0, 0.0, 0.5237], ["N", 0.1667, 0.3333, 0.5237], ["N", 0.3333, 0.6667, 0.5237], ["N", 0.3333, 0.1667, 0.5237], ["N", 0.5, 0.5, 0.5237], ["N", 0.6667, 0.8333, 0.5237], ["N", 0.5, 0.0, 0.5237], ["N", 0.6667, 0.3333, 0.5237], ["N", 0.8333, 0.6667, 0.5237], ["N", 0.8333, 0.1667, 0.5237], ["Ga", 0.0, 0.5, 0.4824], ["Ga", 0.1667, 0.8333, 0.4824], ["Ga", 0.0, 0.0, 0.4824], ["Ga", 0.1667, 0.3333, 0.4824], ["Ga", 0.3333, 0.6667, 0.4824], ["Ga", 0.3333, 0.1667, 0.4824], ["Ga", 0.5, 0.5, 0.4824], ["Ga", 0.6667, 0.8333, 0.4824], ["Ga", 0.5, 0.0, 0.4824], ["Ga", 0.6667, 0.3333, 0.4824], ["Ga", 0.8333, 0.6667, 0.4824], ["Ga", 0.8333, 0.1667, 0.4824], ["N", 0.1667, 0.6667, 0.4689], ["N", 0.3333, 1.0, 0.4689], ["N", 0.1667, 0.1667, 0.4689], ["N", 0.3333, 0.5, 0.4689], ["N", 0.5, 0.8333, 0.4689], ["N", 0.5, 0.3333, 0.4689], ["N", 0.6667, 0.6667, 0.4689], ["N", 0.8333, 1.0, 0.4689], ["N", 0.6667, 0.1667, 0.4689], ["N", 0.8333, 0.5, 0.4689], ["N", 0.0, 0.8333, 0.4689], ["N", 1.0, 0.3333, 0.4689], ["Ga", 0.1667, 0.6667, 0.4276], ["Ga", 0.3333, 1.0, 0.4276], ["Ga", 0.1667, 0.1667, 0.4276], ["Ga", 0.3333, 0.5, 0.4276], ["Ga", 0.5, 0.8333, 0.4276], ["Ga", 0.5, 0.3333, 0.4276], ["Ga", 0.6667, 0.6667, 0.4276], ["Ga", 0.8333, 1.0, 0.4276], ["Ga", 0.6667, 0.1667, 0.4276], ["Ga", 0.8333, 0.5, 0.4276], ["Ga", 0.0, 0.8333, 0.4276], ["Ga", 1.0, 0.3333, 0.4276], ["N", 0.0, 0.5, 0.4141], ["N", 0.1667, 0.8333, 0.4141], ["N", 0.0, 0.0, 0.4141], ["N", 0.1667, 0.3333, 0.4141], ["N", 0.3333, 0.6667, 0.4141], ["N", 0.3333, 0.1667, 0.4141], ["N", 0.5, 0.5, 0.4141], ["N", 0.6667, 0.8333, 0.4141], ["N", 0.5, 0.0, 0.4141], ["N", 0.6667, 0.3333, 0.4141], ["N", 0.8333, 0.6667, 0.4141], ["N", 0.8333, 0.1667, 0.4141], ["Ga", 0.0, 0.5, 0.3728], ["Ga", 0.1667, 0.8333, 0.3728], ["Ga", 0.0, 0.0, 0.3728], ["Ga", 0.1667, 0.3333, 0.3728], ["Ga", 0.3333, 0.6667, 0.3728], ["Ga", 0.3333, 0.1667, 0.3728], ["Ga", 0.5, 0.5, 0.3728], ["Ga", 0.6667, 0.8333, 0.3728], ["Ga", 0.5, 0.0, 0.3728], ["Ga", 0.6667, 0.3333, 0.3728], ["Ga", 0.8333, 0.6667, 0.3728], ["Ga", 0.8333, 0.1667, 0.3728], ["N", 0.1667, 0.6667, 0.3593], ["N", 0.3333, 1.0, 0.3593], ["N", 0.1667, 0.1667, 0.3593], ["N", 0.3333, 0.5, 0.3593], ["N", 0.5, 0.8333, 0.3593], ["N", 0.5, 0.3333, 0.3593], ["N", 0.6667, 0.6667, 0.3593], ["N", 0.8333, 1.0, 0.3593], ["N", 0.6667, 0.1667, 0.3593], ["N", 0.8333, 0.5, 0.3593], ["N", 0.0, 0.8333, 0.3593], ["N", 1.0, 0.3333, 0.3593], ["H", 0.3333, 1.0, 0.3378], ["H", 0.1667, 0.1667, 0.3378], ["H", 0.3333, 0.5, 0.3378], ["H", 0.5, 0.8333, 0.3378], ["H", 0.6667, 0.6667, 0.3378], ["H", 0.6667, 0.1667, 0.3378], ["H", 0.8333, 0.5, 0.3378], ["H", 0.0, 0.8333, 0.3378], ["H", 1.0, 0.3333, 0.3378], ["Ga", 0.0083, 0.5094, 0.9964], ["Ga", 0.1661, 0.8576, 0.9984], ["Ga", 0.014, 0.0022, 0.9983], ["Ga", 0.1928, 0.3392, 0.9992], ["Ga", 0.3294, 0.6691, 0.0001], ["Ga", 0.3223, 0.1727, 0.9981], ["Ga", 0.4867, 0.4853, 0.003], ["Ga", 0.6632, 0.82, 0.9987], ["Ga", 0.5, 0.992, 0.9975], ["Ga", 0.6555, 0.3289, 0.0007], ["Ga", 0.8327, 0.6597, 0.0009], ["Ga", 0.8384, 0.1675, 0.0043], ["N", 0.1654, 0.6794, 0.0117], ["N", 0.341, 0.0086, 0.0117], ["N", 0.1611, 0.1692, 0.016], ["N", 0.3322, 0.5092, 0.0158], ["N", 0.5029, 0.831, 0.0137], ["N", 0.4973, 0.3264, 0.0173], ["N", 0.6632, 0.6557, 0.0137], ["N", 0.8364, 0.9959, 0.0099], ["N", 0.6681, 0.1637, 0.0117], ["N", 0.8348, 0.4911, 0.0123], ["N", 0.9935, 0.8296, 0.0145], ["N", 0.0113, 0.3385, 0.0084], ["Ga", 0.1668, 0.6693, 0.0537], ["Ga", 0.3347, 0.0019, 0.0536], ["Ga", 0.1669, 0.1672, 0.0556], ["Ga", 0.3333, 0.5013, 0.0559], ["Ga", 0.5001, 0.8328, 0.0545], ["Ga", 0.4993, 0.332, 0.0564], ["Ga", 0.666, 0.6648, 0.0548], ["Ga", 0.8342, 0.9974, 0.0542], ["Ga", 0.6646, 0.1659, 0.0545], ["Ga", 0.8336, 0.4986, 0.0542], ["Ga", 0.9999, 0.8328, 0.0551], ["Ga", 0.0039, 0.3362, 0.0542], ["N", 0.0, 0.5, 0.0683], ["N", 0.1667, 0.8333, 0.0683], ["N", 0.0, 0.0, 0.0683], ["N", 0.1667, 0.3333, 0.0683], ["N", 0.3333, 0.6667, 0.0683], ["N", 0.3333, 0.1667, 0.0683], ["N", 0.5, 0.5, 0.0683], ["N", 0.6667, 0.8333, 0.0683], ["N", 0.5, 0.0, 0.0683], ["N", 0.6667, 0.3333, 0.0683], ["N", 0.8333, 0.6667, 0.0683], ["N", 0.8333, 0.1667, 0.0683], ["Ga", 0.0, 0.5, 0.1096], ["Ga", 0.1667, 0.8333, 0.1096], ["Ga", 0.0, 0.0, 0.1096], ["Ga", 0.1667, 0.3333, 0.1096], ["Ga", 0.3333, 0.6667, 0.1096], ["Ga", 0.3333, 0.1667, 0.1096], ["Ga", 0.5, 0.5, 0.1096], ["Ga", 0.6667, 0.8333, 0.1096], ["Ga", 0.5, 0.0, 0.1096], ["Ga", 0.6667, 0.3333, 0.1096], ["Ga", 0.8333, 0.6667, 0.1096], ["Ga", 0.8333, 0.1667, 0.1096], ["N", 0.1667, 0.6667, 0.1231], ["N", 0.3333, 1.0, 0.1231], ["N", 0.1667, 0.1667, 0.1231], ["N", 0.3333, 0.5, 0.1231], ["N", 0.5, 0.8333, 0.1231], ["N", 0.5, 0.3333, 0.1231], ["N", 0.6667, 0.6667, 0.1231], ["N", 0.8333, 1.0, 0.1231], ["N", 0.6667, 0.1667, 0.1231], ["N", 0.8333, 0.5, 0.1231], ["N", 0.0, 0.8333, 0.1231], ["N", 1.0, 0.3333, 0.1231], ["Ga", 0.1667, 0.6667, 0.1644], ["Ga", 0.3333, 1.0, 0.1644], ["Ga", 0.1667, 0.1667, 0.1644], ["Ga", 0.3333, 0.5, 0.1644], ["Ga", 0.5, 0.8333, 0.1644], ["Ga", 0.5, 0.3333, 0.1644], ["Ga", 0.6667, 0.6667, 0.1644], ["Ga", 0.8333, 1.0, 0.1644], ["Ga", 0.6667, 0.1667, 0.1644], ["Ga", 0.8333, 0.5, 0.1644], ["Ga", 0.0, 0.8333, 0.1644], ["Ga", 1.0, 0.3333, 0.1644], ["N", 0.0, 0.5, 0.1779], ["N", 0.1667, 0.8333, 0.1779], ["N", 0.0, 0.0, 0.1779], ["N", 0.1667, 0.3333, 0.1779], ["N", 0.3333, 0.6667, 0.1779], ["N", 0.3333, 0.1667, 0.1779], ["N", 0.5, 0.5, 0.1779], ["N", 0.6667, 0.8333, 0.1779], ["N", 0.5, 0.0, 0.1779], ["N", 0.6667, 0.3333, 0.1779], ["N", 0.8333, 0.6667, 0.1779], ["N", 0.8333, 0.1667, 0.1779], ["Ga", 0.0, 0.5, 0.2192], ["Ga", 0.1667, 0.8333, 0.2192], ["Ga", 0.0, 0.0, 0.2192], ["Ga", 0.1667, 0.3333, 0.2192], ["Ga", 0.3333, 0.6667, 0.2192], ["Ga", 0.3333, 0.1667, 0.2192], ["Ga", 0.5, 0.5, 0.2192], ["Ga", 0.6667, 0.8333, 0.2192], ["Ga", 0.5, 0.0, 0.2192], ["Ga", 0.6667, 0.3333, 0.2192], ["Ga", 0.8333, 0.6667, 0.2192], ["Ga", 0.8333, 0.1667, 0.2192], ["N", 0.1667, 0.6667, 0.2327], ["N", 0.3333, 1.0, 0.2327], ["N", 0.1667, 0.1667, 0.2327], ["N", 0.3333, 0.5, 0.2327], ["N", 0.5, 0.8333, 0.2327], ["N", 0.5, 0.3333, 0.2327], ["N", 0.6667, 0.6667, 0.2327], ["N", 0.8333, 1.0, 0.2327], ["N", 0.6667, 0.1667, 0.2327], ["N", 0.8333, 0.5, 0.2327], ["N", 0.0, 0.8333, 0.2327], ["N", 1.0, 0.3333, 0.2327], ["H", 0.3333, 1.0, 0.2542], ["H", 0.1667, 0.1667, 0.2542], ["H", 0.3333, 0.5, 0.2542], ["H", 0.5, 0.8333, 0.2542], ["H", 0.6667, 0.6667, 0.2542], ["H", 0.6667, 0.1667, 0.2542], ["H", 0.8333, 0.5, 0.2542], ["H", 0.0, 0.8333, 0.2542], ["H", 1.0, 0.3333, 0.2542], ["N", 0.4017, 0.8063, 0.8591], ["Si", 0.3124, 0.3375, 0.6422], ["Si", 0.68, 0.4976, 0.8413], ["Si", 0.7128, 0.8302, 0.6631], ["O", 0.6352, 0.8032, 0.8547], ["N", 0.8175, 0.4937, 0.6836], ["O", 0.7961, 0.7593, 0.916], ["Si", 0.2264, 0.0479, 0.8018], ["Si", 0.0284, 0.3513, 0.7104], ["N", 0.1046, 0.6806, 0.6743], ["O", 0.3763, 0.2795, 0.7333], ["N", 0.0968, 0.0217, 0.8227], ["N", 0.3211, 0.1927, 0.6319], ["N", 0.0657, 0.4175, 0.6755], ["Si", 0.6228, 0.6429, 0.7945], ["Si", 0.4703, 0.3435, 0.9503], ["Al", 0.0276, 0.8381, 0.838], ["N", 0.1461, 0.013, 0.9695], ["N", 0.8655, 0.9991, 0.8871], ["Al", 0.8641, 0.6755, 0.7832], ["Si", 0.8936, 0.5633, 0.9426], ["N", 0.3326, 0.996, 0.8177], ["Si", 0.4043, 0.8662, 0.642], ["N", 0.1765, 0.738, 0.7593], ["N", 0.7187, 0.9794, 0.6754], ["N", 0.4975, 0.3844, 0.8348], ["Si", 0.9721, 0.5248, 0.6681], ["N", 0.0288, 0.5455, 0.954], ["Si", 0.482, 0.4392, 0.744], ["Si", 0.1642, 0.0752, 0.9353], ["N", 0.0534, 0.4672, 0.8415], ["Si", 0.9032, 0.4022, 0.8594], ["Si", 0.4798, 0.0589, 0.7984], ["Si", 0.8053, 0.9117, 0.855], ["N", 0.8919, 0.8183, 0.8616], ["Si", 0.9205, 0.8793, 0.8958], ["Si", 0.5008, 0.645, 0.6427], ["N", 0.3991, 0.5074, 0.722], ["N", 0.8841, 0.581, 0.7466], ["Si", 0.1895, 0.5817, 0.9374], ["O", 0.1983, 0.4484, 0.9251], ["O", 0.4294, 0.9904, 0.7672], ["N", 0.5831, 0.3049, 0.8933], ["N", 0.8613, 0.2128, 0.7118], ["Si", 0.1328, 0.6869, 0.7951], ["O", 0.3115, 0.2142, 0.7933], ["N", 0.7713, 0.4072, 0.8425], ["Si", 0.297, 0.8512, 0.8396], ["N", 0.859, 0.1782, 0.6319], ["N", 0.3596, 0.8589, 0.6774], ["O", 0.187, 0.9847, 0.7691], ["Si", 0.0367, 0.5754, 0.7517], ["N", 0.3582, 0.5366, 0.8521], ["Si", 0.8619, 0.0662, 0.6975], ["Si", 0.2915, 0.3315, 0.7118], ["N", 0.7294, 0.6011, 0.8127], ["Al", 0.752, 0.0597, 0.8014], ["N", 0.633, 0.5512, 0.8719], ["Si", 0.4538, 0.4576, 0.8625], ["Si", 0.4073, 0.2274, 0.8962], ["N", 0.6522, 0.7831, 0.6298], ["Si", 0.4659, 0.3328, 0.8011], ["Al", 0.2379, 0.6313, 0.6701], ["O", 0.6322, 0.3564, 0.6293], ["N", 0.91, 0.4696, 0.6353], ["N", 0.3671, 0.9433, 0.9061], ["Si", 0.7446, 0.3773, 0.6526], ["N", 0.3583, 0.352, 0.9737], ["N", 0.4901, 0.9371, 0.9591], ["O", 0.8623, 0.8448, 0.6728], ["N", 0.3044, 0.2909, 0.678], ["O", 0.2921, 0.9501, 0.7217], ["O", 0.5726, 0.0573, 0.7141], ["Si", 0.2683, 0.9115, 0.7547], ["N", 0.0013, 0.1265, 0.674], ["O", 0.311, 0.1037, 0.8748], ["N", 0.1609, 0.3291, 0.6306], ["N", 0.0993, 0.1812, 0.9227], ["O", 0.5908, 0.3168, 0.9641], ["N", 0.1664, 0.8345, 0.8609], ["Si", 0.7047, 0.0911, 0.6505], ["N", 0.0201, 0.7376, 0.8056], ["N", 0.8092, 0.4828, 0.9128], ["N", 0.89, 0.993, 0.7283], ["O", 0.689, 0.3235, 0.725], ["Si", 0.3674, 0.7939, 0.8951], ["O", 0.5189, 0.6932, 0.8091], ["O", 0.9914, 0.9731, 0.6275], ["N", 0.7025, 0.2236, 0.6696], ["Si", 0.7041, 0.2097, 0.7059], ["N", 0.5118, 0.4726, 0.778], ["Si", 0.5559, 0.6351, 0.7099], ["N", 0.8265, 0.6469, 0.9608], ["N", 0.5566, 0.9976, 0.6303], ["Si", 0.4202, 0.9986, 0.7004], ["O", 0.1194, 0.3178, 0.8774], ["Si", 0.0156, 0.2583, 0.6506], ["Si", 0.6541, 0.4804, 0.9024], ["Si", 0.5004, 0.0345, 0.9308], ["Al", 0.7084, 0.2605, 0.8158], ["O", 0.2151, 0.6681, 0.9074], ["Si", 0.6994, 0.6746, 0.9432], ["Si", 0.2144, 0.3336, 0.9073], ["O", 0.633, 0.5298, 0.7221], ["Si", 0.0069, 0.9815, 0.6608], ["Si", 0.1924, 0.8471, 0.6637], ["N", 0.4517, 0.487, 0.6302], ["N", 0.6062, 0.0648, 0.817], ["Si", 0.2249, 0.946, 0.8887], ["O", 0.4878, 0.7841, 0.9135], ["N", 0.3636, 0.6853, 0.6383], ["O", 0.6253, 0.7797, 0.7269], ["N", 0.574, 0.5059, 0.9312], ["Si", 0.7442, 0.8728, 0.751], ["O", 0.711, 0.9749, 0.7686], ["O", 0.0194, 0.1229, 0.7779], ["Si", 0.7249, 0.2906, 0.9057], ["O", 0.427, 0.1251, 0.6812], ["Si", 0.3047, 0.1397, 0.6658], ["O", 0.2662, 0.7326, 0.8151], ["N", 0.7524, 0.7514, 0.771], ["N", 0.1145, 0.3036, 0.8187], ["N", 0.1238, 0.2762, 0.7254], ["N", 0.1535, 0.9759, 0.6715], ["O", 0.5569, 0.2483, 0.7952], ["Si", 0.012, 0.3804, 0.8069], ["Si", 0.4773, 0.7165, 0.8424], ["N", 0.6267, 0.7633, 0.9597], ["O", 0.0594, 0.492, 0.7261], ["Si", 0.1763, 0.4145, 0.8479], ["N", 0.0918, 0.9366, 0.9096], ["N", 0.2542, 0.8625, 0.6301], ["N", 0.3255, 0.6569, 0.9602], ["N", 0.8625, 0.291, 0.8864], ["Si", 0.0247, 0.1192, 0.8148], ["Al", 0.9501, 0.1778, 0.8965], ["Si", 0.0168, 0.1323, 0.7453], ["N", 0.5702, 0.6773, 0.6763], ["Si", 0.4875, 0.7833, 0.9485], ["N", 0.8525, 0.2559, 0.7986], ["N", 0.3622, 0.355, 0.8904], ["N", 0.8559, 0.022, 0.8262], ["Si", 0.7724, 0.4934, 0.7195], ["N", 0.6634, 0.1514, 0.9257], ["N", 0.358, 0.181, 0.9308], ["N", 0.0581, 0.5149, 0.7841]]}, "structure_after_r2scan": {"lattice_angstrom": [[9.567, 5.524, 0.0], [-9.567, 5.524, 0.0], [0.0, 0.0, 47.395]], "sites_fractional": [["Ga", 0.9852, 0.4939, 0.5966], ["Ga", 0.1791, 0.8378, 0.5937], ["Ga", 0.0011, 0.0012, 0.5906], ["Ga", 0.1628, 0.3332, 0.5909], ["Ga", 0.3297, 0.6616, 0.5928], ["Ga", 0.331, 0.1646, 0.5934], ["Ga", 0.4955, 0.4944, 0.5913], ["Ga", 0.668, 0.8334, 0.5921], ["Ga", 0.5122, 0.0073, 0.5912], ["Ga", 0.6596, 0.3356, 0.5915], ["Ga", 0.8339, 0.6682, 0.5854], ["Ga", 0.8395, 0.1709, 0.5925], ["N", 0.16, 0.6597, 0.5812], ["N", 0.3412, 0.0048, 0.5785], ["N", 0.1659, 0.1664, 0.5776], ["N", 0.3309, 0.5004, 0.5776], ["N", 0.4971, 0.8298, 0.5786], ["N", 0.4942, 0.3305, 0.5775], ["N", 0.6643, 0.6634, 0.5776], ["N", 0.8322, 0.9996, 0.5783], ["N", 0.6739, 0.175, 0.5785], ["N", 0.8297, 0.4992, 0.578], ["N", 0.0071, 0.8331, 0.5789], ["N", 0.9992, 0.3392, 0.5786], ["Ga", 0.1651, 0.6646, 0.5387], ["Ga", 0.3348, 0.0017, 0.5375], ["Ga", 0.1676, 0.1673, 0.5371], ["Ga", 0.3326, 0.5004, 0.537], ["Ga", 0.4989, 0.8324, 0.5375], ["Ga", 0.4987, 0.3325, 0.537], ["Ga", 0.6647, 0.666, 0.5364], ["Ga", 0.8329, 0.0003, 0.5373], ["Ga", 0.6678, 0.1678, 0.5373], ["Ga", 0.8334, 0.4981, 0.5367], ["Ga", 0.003, 0.8349, 0.5368], ["Ga", 0.9999, 0.3346, 0.5377], ["N", 0.0, 0.5, 0.5237], ["N", 0.1667, 0.8333, 0.5237], ["N", 0.0, 0.0, 0.5237], ["N", 0.1667, 0.3333, 0.5237], ["N", 0.3333, 0.6667, 0.5237], ["N", 0.3333, 0.1667, 0.5237], ["N", 0.5, 0.5, 0.5237], ["N", 0.6667, 0.8333, 0.5237], ["N", 0.5, 0.0, 0.5237], ["N", 0.6667, 0.3333, 0.5237], ["N", 0.8333, 0.6667, 0.5237], ["N", 0.8333, 0.1667, 0.5237], ["Ga", 0.0, 0.5, 0.4824], ["Ga", 0.1667, 0.8333, 0.4824], ["Ga", 0.0, 0.0, 0.4824], ["Ga", 0.1667, 0.3333, 0.4824], ["Ga", 0.3333, 0.6667, 0.4824], ["Ga", 0.3333, 0.1667, 0.4824], ["Ga", 0.5, 0.5, 0.4824], ["Ga", 0.6667, 0.8333, 0.4824], ["Ga", 0.5, 0.0, 0.4824], ["Ga", 0.6667, 0.3333, 0.4824], ["Ga", 0.8333, 0.6667, 0.4824], ["Ga", 0.8333, 0.1667, 0.4824], ["N", 0.1667, 0.6667, 0.4689], ["N", 0.3333, 1.0, 0.4689], ["N", 0.1667, 0.1667, 0.4689], ["N", 0.3333, 0.5, 0.4689], ["N", 0.5, 0.8333, 0.4689], ["N", 0.5, 0.3333, 0.4689], ["N", 0.6667, 0.6667, 0.4689], ["N", 0.8333, 1.0, 0.4689], ["N", 0.6667, 0.1667, 0.4689], ["N", 0.8333, 0.5, 0.4689], ["N", 0.0, 0.8333, 0.4689], ["N", 1.0, 0.3333, 0.4689], ["Ga", 0.1667, 0.6667, 0.4276], ["Ga", 0.3333, 1.0, 0.4276], ["Ga", 0.1667, 0.1667, 0.4276], ["Ga", 0.3333, 0.5, 0.4276], ["Ga", 0.5, 0.8333, 0.4276], ["Ga", 0.5, 0.3333, 0.4276], ["Ga", 0.6667, 0.6667, 0.4276], ["Ga", 0.8333, 1.0, 0.4276], ["Ga", 0.6667, 0.1667, 0.4276], ["Ga", 0.8333, 0.5, 0.4276], ["Ga", 0.0, 0.8333, 0.4276], ["Ga", 1.0, 0.3333, 0.4276], ["N", 0.0, 0.5, 0.4141], ["N", 0.1667, 0.8333, 0.4141], ["N", 0.0, 0.0, 0.4141], ["N", 0.1667, 0.3333, 0.4141], ["N", 0.3333, 0.6667, 0.4141], ["N", 0.3333, 0.1667, 0.4141], ["N", 0.5, 0.5, 0.4141], ["N", 0.6667, 0.8333, 0.4141], ["N", 0.5, 0.0, 0.4141], ["N", 0.6667, 0.3333, 0.4141], ["N", 0.8333, 0.6667, 0.4141], ["N", 0.8333, 0.1667, 0.4141], ["Ga", 0.0, 0.5, 0.3728], ["Ga", 0.1667, 0.8333, 0.3728], ["Ga", 0.0, 0.0, 0.3728], ["Ga", 0.1667, 0.3333, 0.3728], ["Ga", 0.3333, 0.6667, 0.3728], ["Ga", 0.3333, 0.1667, 0.3728], ["Ga", 0.5, 0.5, 0.3728], ["Ga", 0.6667, 0.8333, 0.3728], ["Ga", 0.5, 0.0, 0.3728], ["Ga", 0.6667, 0.3333, 0.3728], ["Ga", 0.8333, 0.6667, 0.3728], ["Ga", 0.8333, 0.1667, 0.3728], ["N", 0.1667, 0.6667, 0.3593], ["N", 0.3333, 1.0, 0.3593], ["N", 0.1667, 0.1667, 0.3593], ["N", 0.3333, 0.5, 0.3593], ["N", 0.5, 0.8333, 0.3593], ["N", 0.5, 0.3333, 0.3593], ["N", 0.6667, 0.6667, 0.3593], ["N", 0.8333, 1.0, 0.3593], ["N", 0.6667, 0.1667, 0.3593], ["N", 0.8333, 0.5, 0.3593], ["N", 0.0, 0.8333, 0.3593], ["N", 1.0, 0.3333, 0.3593], ["H", 0.3333, 1.0, 0.3378], ["H", 0.1667, 0.1667, 0.3378], ["H", 0.3333, 0.5, 0.3378], ["H", 0.5, 0.8333, 0.3378], ["H", 0.6667, 0.6667, 0.3378], ["H", 0.6667, 0.1667, 0.3378], ["H", 0.8333, 0.5, 0.3378], ["H", 0.0, 0.8333, 0.3378], ["H", 1.0, 0.3333, 0.3378], ["Ga", 0.0079, 0.5102, 0.9964], ["Ga", 0.1661, 0.8571, 0.9981], ["Ga", 0.0144, 0.0028, 0.9984], ["Ga", 0.1931, 0.3401, 0.9989], ["Ga", 0.329, 0.6694, 0.0003], ["Ga", 0.322, 0.1731, 0.9978], ["Ga", 0.4863, 0.4859, 0.0031], ["Ga", 0.6623, 0.82, 0.9988], ["Ga", 0.5007, 0.9925, 0.9974], ["Ga", 0.6546, 0.3293, 0.0006], ["Ga", 0.8327, 0.6607, 0.0008], ["Ga", 0.838, 0.1679, 0.0039], ["N", 0.165, 0.6796, 0.012], ["N", 0.3408, 0.0086, 0.0116], ["N", 0.1614, 0.1702, 0.0161], ["N", 0.3321, 0.5097, 0.0161], ["N", 0.5026, 0.8312, 0.0139], ["N", 0.4973, 0.3272, 0.0175], ["N", 0.6632, 0.6562, 0.0138], ["N", 0.836, 0.9963, 0.0101], ["N", 0.6681, 0.1646, 0.0118], ["N", 0.8345, 0.4919, 0.0123], ["N", 0.9943, 0.8303, 0.0145], ["N", 0.0109, 0.3392, 0.0087], ["Ga", 0.1666, 0.6694, 0.0536], ["Ga", 0.3347, 0.0021, 0.0534], ["Ga", 0.167, 0.1675, 0.0556], ["Ga", 0.3331, 0.5013, 0.0559], ["Ga", 0.5, 0.8328, 0.0544], ["Ga", 0.4992, 0.3321, 0.0564], ["Ga", 0.666, 0.6647, 0.0547], ["Ga", 0.8343, 0.9976, 0.054], ["Ga", 0.6645, 0.1661, 0.0543], ["Ga", 0.8334, 0.4985, 0.0539], ["Ga", 0.9999, 0.8328, 0.055], ["Ga", 0.0042, 0.3364, 0.0538], ["N", 0.0, 0.5, 0.0683], ["N", 0.1667, 0.8333, 0.0683], ["N", 0.0, 0.0, 0.0683], ["N", 0.1667, 0.3333, 0.0683], ["N", 0.3333, 0.6667, 0.0683], ["N", 0.3333, 0.1667, 0.0683], ["N", 0.5, 0.5, 0.0683], ["N", 0.6667, 0.8333, 0.0683], ["N", 0.5, 0.0, 0.0683], ["N", 0.6667, 0.3333, 0.0683], ["N", 0.8333, 0.6667, 0.0683], ["N", 0.8333, 0.1667, 0.0683], ["Ga", 0.0, 0.5, 0.1096], ["Ga", 0.1667, 0.8333, 0.1096], ["Ga", 0.0, 0.0, 0.1096], ["Ga", 0.1667, 0.3333, 0.1096], ["Ga", 0.3333, 0.6667, 0.1096], ["Ga", 0.3333, 0.1667, 0.1096], ["Ga", 0.5, 0.5, 0.1096], ["Ga", 0.6667, 0.8333, 0.1096], ["Ga", 0.5, 0.0, 0.1096], ["Ga", 0.6667, 0.3333, 0.1096], ["Ga", 0.8333, 0.6667, 0.1096], ["Ga", 0.8333, 0.1667, 0.1096], ["N", 0.1667, 0.6667, 0.1231], ["N", 0.3333, 1.0, 0.1231], ["N", 0.1667, 0.1667, 0.1231], ["N", 0.3333, 0.5, 0.1231], ["N", 0.5, 0.8333, 0.1231], ["N", 0.5, 0.3333, 0.1231], ["N", 0.6667, 0.6667, 0.1231], ["N", 0.8333, 1.0, 0.1231], ["N", 0.6667, 0.1667, 0.1231], ["N", 0.8333, 0.5, 0.1231], ["N", 0.0, 0.8333, 0.1231], ["N", 1.0, 0.3333, 0.1231], ["Ga", 0.1667, 0.6667, 0.1644], ["Ga", 0.3333, 1.0, 0.1644], ["Ga", 0.1667, 0.1667, 0.1644], ["Ga", 0.3333, 0.5, 0.1644], ["Ga", 0.5, 0.8333, 0.1644], ["Ga", 0.5, 0.3333, 0.1644], ["Ga", 0.6667, 0.6667, 0.1644], ["Ga", 0.8333, 1.0, 0.1644], ["Ga", 0.6667, 0.1667, 0.1644], ["Ga", 0.8333, 0.5, 0.1644], ["Ga", 0.0, 0.8333, 0.1644], ["Ga", 1.0, 0.3333, 0.1644], ["N", 0.0, 0.5, 0.1779], ["N", 0.1667, 0.8333, 0.1779], ["N", 0.0, 0.0, 0.1779], ["N", 0.1667, 0.3333, 0.1779], ["N", 0.3333, 0.6667, 0.1779], ["N", 0.3333, 0.1667, 0.1779], ["N", 0.5, 0.5, 0.1779], ["N", 0.6667, 0.8333, 0.1779], ["N", 0.5, 0.0, 0.1779], ["N", 0.6667, 0.3333, 0.1779], ["N", 0.8333, 0.6667, 0.1779], ["N", 0.8333, 0.1667, 0.1779], ["Ga", 0.0, 0.5, 0.2192], ["Ga", 0.1667, 0.8333, 0.2192], ["Ga", 0.0, 0.0, 0.2192], ["Ga", 0.1667, 0.3333, 0.2192], ["Ga", 0.3333, 0.6667, 0.2192], ["Ga", 0.3333, 0.1667, 0.2192], ["Ga", 0.5, 0.5, 0.2192], ["Ga", 0.6667, 0.8333, 0.2192], ["Ga", 0.5, 0.0, 0.2192], ["Ga", 0.6667, 0.3333, 0.2192], ["Ga", 0.8333, 0.6667, 0.2192], ["Ga", 0.8333, 0.1667, 0.2192], ["N", 0.1667, 0.6667, 0.2327], ["N", 0.3333, 1.0, 0.2327], ["N", 0.1667, 0.1667, 0.2327], ["N", 0.3333, 0.5, 0.2327], ["N", 0.5, 0.8333, 0.2327], ["N", 0.5, 0.3333, 0.2327], ["N", 0.6667, 0.6667, 0.2327], ["N", 0.8333, 1.0, 0.2327], ["N", 0.6667, 0.1667, 0.2327], ["N", 0.8333, 0.5, 0.2327], ["N", 0.0, 0.8333, 0.2327], ["N", 1.0, 0.3333, 0.2327], ["H", 0.3333, 1.0, 0.2542], ["H", 0.1667, 0.1667, 0.2542], ["H", 0.3333, 0.5, 0.2542], ["H", 0.5, 0.8333, 0.2542], ["H", 0.6667, 0.6667, 0.2542], ["H", 0.6667, 0.1667, 0.2542], ["H", 0.8333, 0.5, 0.2542], ["H", 0.0, 0.8333, 0.2542], ["H", 1.0, 0.3333, 0.2542], ["N", 0.4018, 0.8068, 0.8592], ["Si", 0.3136, 0.3375, 0.6424], ["Si", 0.6787, 0.4962, 0.841], ["Si", 0.7137, 0.8319, 0.6633], ["O", 0.6349, 0.8033, 0.855], ["N", 0.8193, 0.4949, 0.6837], ["O", 0.7977, 0.7609, 0.9164], ["Si", 0.2258, 0.0487, 0.8018], ["Si", 0.0289, 0.3514, 0.7107], ["N", 0.1068, 0.6808, 0.6757], ["O", 0.377, 0.2798, 0.7332], ["N", 0.0975, 0.0228, 0.823], ["N", 0.3222, 0.1927, 0.6321], ["N", 0.067, 0.4183, 0.6756], ["Si", 0.6237, 0.6431, 0.7944], ["Si", 0.4675, 0.3441, 0.9501], ["Al", 0.0283, 0.8397, 0.8382], ["N", 0.1458, 0.0157, 0.9696], ["N", 0.864, 0.999, 0.8874], ["Al", 0.865, 0.6754, 0.7837], ["Si", 0.8946, 0.5645, 0.9424], ["N", 0.3326, 0.9976, 0.8177], ["Si", 0.4049, 0.8665, 0.6422], ["N", 0.1761, 0.738, 0.7595], ["N", 0.7192, 0.9807, 0.6757], ["N", 0.4957, 0.385, 0.8345], ["Si", 0.9748, 0.5261, 0.6686], ["N", 0.0293, 0.5463, 0.9543], ["Si", 0.4827, 0.4395, 0.7439], ["Si", 0.1626, 0.0781, 0.9351], ["N", 0.0521, 0.4671, 0.8417], ["Si", 0.9011, 0.401, 0.8592], ["Si", 0.4794, 0.0587, 0.7984], ["Si", 0.8051, 0.912, 0.8552], ["N", 0.8916, 0.8184, 0.8618], ["Si", 0.9207, 0.8809, 0.8957], ["Si", 0.5029, 0.6458, 0.6428], ["N", 0.3999, 0.508, 0.7218], ["N", 0.8838, 0.5797, 0.747], ["Si", 0.19, 0.5823, 0.9373], ["O", 0.202, 0.4513, 0.9249], ["O", 0.4283, 0.9898, 0.7672], ["N", 0.5808, 0.3032, 0.8941], ["N", 0.8617, 0.214, 0.7122], ["Si", 0.132, 0.6868, 0.7955], ["O", 0.3104, 0.2147, 0.7931], ["N", 0.7687, 0.4048, 0.8426], ["Si", 0.2977, 0.8529, 0.8396], ["N", 0.86, 0.1803, 0.6323], ["N", 0.3606, 0.8589, 0.6777], ["O", 0.1864, 0.9845, 0.7691], ["Si", 0.0372, 0.5753, 0.7521], ["N", 0.3574, 0.5378, 0.8523], ["Si", 0.8623, 0.0671, 0.698], ["Si", 0.2919, 0.3325, 0.7119], ["N", 0.7291, 0.6001, 0.8126], ["Al", 0.7517, 0.0604, 0.8016], ["N", 0.6322, 0.5497, 0.8719], ["Si", 0.4533, 0.4583, 0.8623], ["Si", 0.4051, 0.2279, 0.8962], ["N", 0.6542, 0.7838, 0.63], ["Si", 0.4646, 0.3327, 0.8009], ["Al", 0.2412, 0.6335, 0.6705], ["O", 0.6356, 0.3575, 0.6294], ["N", 0.9137, 0.4741, 0.6355], ["N", 0.3685, 0.9442, 0.9066], ["Si", 0.7476, 0.379, 0.6528], ["N", 0.3575, 0.3529, 0.9743], ["N", 0.4935, 0.9366, 0.9593], ["O", 0.8623, 0.8454, 0.6731], ["N", 0.3043, 0.2907, 0.6781], ["O", 0.2924, 0.9499, 0.7217], ["O", 0.5733, 0.0583, 0.7142], ["Si", 0.2676, 0.9112, 0.7549], ["N", 0.0008, 0.1269, 0.6741], ["O", 0.3102, 0.1035, 0.8751], ["N", 0.1623, 0.3299, 0.6308], ["N", 0.0962, 0.1835, 0.923], ["O", 0.585, 0.3142, 0.9645], ["N", 0.1678, 0.8357, 0.8612], ["Si", 0.7052, 0.0921, 0.6508], ["N", 0.0202, 0.7378, 0.8062], ["N", 0.8075, 0.4808, 0.9131], ["N", 0.8907, 0.9929, 0.7285], ["O", 0.6882, 0.3246, 0.7248], ["Si", 0.3664, 0.7944, 0.8951], ["O", 0.5209, 0.6939, 0.8092], ["O", 0.9933, 0.9722, 0.6279], ["N", 0.7035, 0.2247, 0.6698], ["Si", 0.705, 0.2108, 0.7061], ["N", 0.5117, 0.4729, 0.7778], ["Si", 0.5565, 0.6366, 0.7101], ["N", 0.8262, 0.6464, 0.9609], ["N", 0.5569, 0.9981, 0.6305], ["Si", 0.4209, 0.9992, 0.7007], ["O", 0.1172, 0.3176, 0.8774], ["Si", 0.017, 0.2594, 0.6509], ["Si", 0.6528, 0.4795, 0.9023], ["Si", 0.5056, 0.0322, 0.9305], ["Al", 0.7069, 0.26, 0.8156], ["O", 0.2144, 0.6699, 0.9077], ["Si", 0.6991, 0.6741, 0.943], ["Si", 0.2126, 0.3338, 0.9069], ["O", 0.6344, 0.5316, 0.7221], ["Si", 0.0073, 0.9823, 0.6611], ["Si", 0.1923, 0.8468, 0.6645], ["N", 0.454, 0.4873, 0.6305], ["N", 0.6051, 0.0643, 0.8171], ["Si", 0.225, 0.9465, 0.889], ["O", 0.4864, 0.7839, 0.9137], ["N", 0.365, 0.6858, 0.6384], ["O", 0.6259, 0.7801, 0.7271], ["N", 0.5739, 0.5059, 0.9314], ["Si", 0.7455, 0.8732, 0.7513], ["O", 0.7113, 0.9748, 0.7688], ["O", 0.0197, 0.1239, 0.7782], ["Si", 0.7243, 0.2902, 0.9056], ["O", 0.4265, 0.1245, 0.6814], ["Si", 0.3047, 0.1395, 0.666], ["O", 0.2659, 0.7334, 0.8153], ["N", 0.7548, 0.7523, 0.7711], ["N", 0.1138, 0.3036, 0.819], ["N", 0.1239, 0.2759, 0.7254], ["N", 0.1533, 0.9762, 0.6722], ["O", 0.556, 0.2484, 0.7951], ["Si", 0.0118, 0.3801, 0.807], ["Si", 0.4777, 0.717, 0.8425], ["N", 0.6257, 0.7611, 0.9601], ["O", 0.0597, 0.4919, 0.7262], ["Si", 0.1757, 0.4153, 0.8479], ["N", 0.0916, 0.9384, 0.9099], ["N", 0.2534, 0.8615, 0.6307], ["N", 0.3246, 0.6569, 0.9605], ["N", 0.8613, 0.2908, 0.8864], ["Si", 0.0245, 0.1194, 0.8153], ["Al", 0.9478, 0.1782, 0.8962], ["Si", 0.0187, 0.1314, 0.7457], ["N", 0.5713, 0.6786, 0.6764], ["Si", 0.487, 0.7813, 0.9486], ["N", 0.852, 0.2564, 0.799], ["N", 0.3607, 0.3556, 0.8902], ["N", 0.8555, 0.0218, 0.8264], ["Si", 0.774, 0.4947, 0.7198], ["N", 0.6672, 0.1551, 0.9268], ["N", 0.3534, 0.1852, 0.9309], ["N", 0.0596, 0.5154, 0.7843]]}, "definitions": "The barrier for holes is the channel's valence edge less the insulator's, and that for electrons is the insulator's conduction edge less the channel's. By our own rule, the glass's valence edge passes over one filled level for every 20 anions, which in oxides usually puts it 0.2 to 0.7 eV under the highest, and with nitrogen can put it further. Its conduction edge passes over up to as many empty levels that are spread over fewer than ten atoms.", "run_times": ["r²SCAN and HSE06 on the channel's crystal (4 atoms): 11 s on 16 vCPUs (Intel Xeon).", "melt, quench and vibrations of the glass with PET-MAD, 6 runs (127 atoms): 2,326 to 2,972 s each on 4 vCPUs (AMD EPYC).", "r²SCAN relaxation of the glass in the DFT code, 6 runs (127 atoms): 97 to 188 s each on 16 vCPUs (AMD EPYC, Intel Xeon).", "levels of the glass in the DFT code, once with HSE06 and twice with dielectric-dependent PBE0, 6 runs (127 atoms): 137 to 743 s each on 16 vCPUs (AMD EPYC, Intel Xeon).", "melt and quench of the insulator on the channel with PET-MAD, 10 runs (314 atoms): 1,447 to 2,770 s each on 16 vCPUs (AMD EPYC).", "r²SCAN relaxation of the stack in the DFT code, 10 runs (404 atoms): 305 to 1,534 s each on 16 vCPUs (AMD EPYC, Intel Xeon)."]}